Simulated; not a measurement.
{"formula": "SrBi2O6", "space_group": "P-31m", "property": "relaxed structure and ground state", "method": {"name": "PBE0", "program": "dft", "in_general": "The crystal is relaxed with density functional theory in a plane-wave PAW code, using PBE0, a hybrid functional with a quarter of exact exchange, with spin. DFT starts from a learned potential's guess (PET-MAD or PET-OMat) where that lies near the starting structure, and from the starting structure too where the guess goes far. A few collinear magnetic orders are tried wherever a moment survives, and the relaxation keeps the starting symmetry unless such an order lowers it. All this is at 0 K, for perfectly ordered crystals, without zero-point energy, spin–orbit coupling, a Hubbard U or long-range dispersion forces. Here r²SCAN relaxes each crystal first and searches its magnetic orders. PBE0 then relaxes it again on a coarser k-mesh, and its energy is corrected to the usual mesh by the change that r²SCAN shows between the two. In HSE06, where we tested it, that leaves an error of about 2 meV per atom in an insulator, and up to 20 in a metal. Where both functionals give a crystal no moments and a gap of over 0.15 eV, and r²SCAN shows that the coarser mesh displaces its structure, that is corrected in the same way."}, "values": {"volume_Å3_per_atom": 15.92, "density_g_per_cm3": 6.97, "formation_energy_eV_per_atom": -1.326, "band_gap_eV": 3.65, "least_direct_gap_eV": 3.78, "magnetic_order": "none"}, "structure": {"cell": {"a": 5.54, "c": 5.391}, "sites": [["Sr", "1a", 0, 0, 0], ["Bi", "2d", "1/3", "2/3", 0.5], ["O", "6k", 0.3713, 0, 0.2868]], "relaxed_in": "PBE0", "starting_structure": "a measured one from the Crystallography Open Database", "before_relaxation": {"space_group": "P-31m", "cell": {"a": 5.541, "c": 5.34}, "sites": [["Sr", "1a", 0, 0, 0], ["Bi", "2d", "1/3", "2/3", 0.5], ["O", "6k", 0.3722, 0, 0.2764]]}}, "measured": ["Measured at an unlisted temperature: a = 5.541 Å and c = 5.340 Å (Kumada et al., Journal of Asian Ceramic Societies 2, 150, 2014; COD 1544910). The relaxed volume is 0.9% larger. In the measured cell, the relaxed fractional coordinates put every atom within 0.06 Å of its measured place."], "notes_on_the_results": {"notes": ["Relaxed SrBi₂O₆: space group P-31m, 9 atoms in the primitive cell, 15.92 Å³ per atom, 6.97 g/cm³", "Neighbours: Sr has 6 O at 2.57 Å [SrO₆ octahedron]. Bi has 6 O at 2.09 Å [BiO₆ octahedron, angles 80 to 95°]. O has 2 Bi at 2.09 Å (100° apart) and 1 Sr at 2.57 Å. The shortest Bi–Bi distance is 3.20 Å.", "Formation energy: −1.326 eV per atom, from fcc Sr (space group Fm-3m), rhombohedral Bi (space group R-3m) and O₂ molecules.", "Magnetism: no moments.", "r²SCAN had relaxed the crystal to 16.04 Å³ per atom.", "Band gap (PBE0): 3.65 eV, indirect, from a point near k = (0.33, 0.33, 0.23) to Γ. The least direct gap is 3.78 eV, at Γ. On this structure r²SCAN's gap is 1.92 eV, and its least direct gap is 2.14 eV. Here k is in the reciprocal axes of the conventional cell."]}, "run_times": {"this_calculation": ["r²SCAN single point, 4 runs (9 atoms): from 4 s (4×4×4 k-mesh) to 7 s (7×7×7 k-mesh) on 4 vCPUs, summing to 23 s.", "r²SCAN relaxation (9 atoms, 80 k-points, 4 steps): 18 s on 4 vCPUs (AMD EPYC 7R43).", "PBE0 relaxation (9 atoms, 4×4×4 k-mesh, 5 steps): 45 s on 16 vCPUs (AMD EPYC).", "r²SCAN single point with band energies, 3 runs (9 atoms, 80 k-points): from 5 s (bands at 21 k-points) to 8 s (bands at 15 k-points) on 4 vCPUs, summing to 20 s.", "PBE0 single point with band energies (9 atoms, 80 k-points, bands at 1 k-point): 18 s on 16 vCPUs (Intel Xeon).", "Together these used 21 vCPU-minutes."]}}